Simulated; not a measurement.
{"formula": "(NH4)2CO3·H2O", "space_group": "Pnma", "property": "spin–orbit splittings at the band edges", "method": {"name": "r²SCAN with spin–orbit coupling", "program": "dft", "known_error": "In our tests on 11 semiconductors with no atom heavier than tellurium, r²SCAN's split-off energies were typically 5% under the measured ones (in Carrier and Wei, arXiv:cond-mat/0403409), while its gaps are usually too narrow, and its spin splittings have had only one test against measurement (Sakano et al., arXiv:1205.3005)."}, "notes": ["The bands, and so the gap, were made self-consistent with spin–orbit coupling, with no atom moved.", "The crystal has an inversion, which with time reversal keeps every level twofold, so no band's spins are split.", "Coordinates of k are in the reciprocal axes of the conventional cell.", "The remaining notes are on the crystal's structure and ground state.", "In a crystal of molecules, the gap in r²SCAN+rVV10 was typically 35 to 45% narrower than by G₀W₀ in our tests."], "values": {"r²SCAN_gap_without_the_coupling_eV": 4.84, "r²SCAN_gap_with_the_coupling_eV": 4.84, "valence_top_at": "near k = (0, 0.42, 0)", "conduction_bottom_at": "Γ", "valence_spin_splitting_meV": 0, "valence_spin_splitting_coefficient_α_eV_Å": 0, "conduction_spin_splitting_meV": 0, "conduction_spin_splitting_coefficient_α_eV_Å": 0}, "structure": {"cell": {"a": 11.826, "b": 4.382, "c": 11.087}, "sites": [["C", "4c", 0.2019, 0.25, 0.1201], ["H", "4c", 0.3046, 0.25, 0.9211], ["H", "4c", 0.3576, 0.25, 0.2983], ["H", "4c", 0.4487, 0.25, 0.9055], ["H", "4c", 0.4897, 0.25, 0.3578], ["H", "8d", 0.1181, 0.5593, 0.9293], ["H", "8d", 0.1266, 0.0717, 0.584], ["H", "8d", 0.1323, 0.5568, 0.3067], ["O", "4c", 0.0914, 0.25, 0.5459], ["O", "4c", 0.1231, 0.25, 0.2], ["O", "4c", 0.1768, 0.25, 1.0069], ["O", "4c", 0.3066, 0.25, 0.1524], ["N", "4c", 0.3715, 0.25, 0.8603], ["N", "4c", 0.4033, 0.25, 0.379]], "relaxed_in": "r²SCAN+rVV10", "starting_structure": "a calculated one from the Materials Cloud three-dimensional crystals database, as copied in the data set Massive Atomic Diversity"}, "ground_state": {"method": "r²SCAN+rVV10", "program": "dft", "energy_above_hull_meV_per_atom": 0, "magnetic_order": "none"}, "notes_on_the_results": {"notes": ["Without the coupling, neither edge is a threefold level that lies clear of the other bands, so no split-off energy is given."]}, "run_times": {"this_property": ["r²SCAN single point, 2 runs (68 atoms): 6 s (20 k-points) and 14 s (84 k-points) on 16 vCPUs (AMD EPYC).", "r²SCAN single point with band energies, 2 runs (68 atoms, 20 k-points): 9 s (bands at 12 k-points) and 14 s (bands at 47 k-points) on 16 vCPUs (AMD EPYC).", "r²SCAN+SOC single point with band energies (68 atoms, 20 k-points, with a search for the band edges over many further k-points): 21 s on 16 vCPUs (AMD EPYC).", "Together these used 17 vCPU-minutes."]}}